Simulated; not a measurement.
{"series": "Ru(Me-amd)2(CO)2* → Ru(CH3NC(CH3)NCH2)(Me-amd)(CO)2* + H* (Me-amd is N,N'-dimethylacetamidinate, C4H9N2) on RuAl(100)", "what_changes": "the layer that covers the face", "about": "These values are gathered from the members' own records, and the series may have further members that aren't given here. A pair of members is compared in the methods that have both. The methods disagree on it if two put it in opposite orders, each by more than any stated margin, and it's otherwise too close to tell if one is within that margin. Signs are counted likewise. A percentage is null where the mean size is within the margin. Agreement between methods doesn't show that they're right.", "quantities": [{"quantity": "the top above the free molecule, in eV", "methods_and_checks": ["Plane-wave PAW DFT. rev-vdW-DF2 made the structures and vibrations, from starts that learned potentials proposed, and r²SCAN+rVV10, optB88-vdW and RPBE are single points on those structures. optB88-vdW is close kin to rev-vdW-DF2, so their agreement shows little. RPBE has no dispersion, so it binds large fragments too weakly, to the slab and to each other. A star marks what is adsorbed. Energies are electronic, with no zero-point energy unless they say so. PET-MAD ran with D3 dispersion. A covered cell keeps its whole layer, and no barrier to getting through that is counted. Against 15 barriers of small molecules on Ru, Rh, Ir and NiAl, derived from measurements (three are those of functionals that match molecular beams, one of them RPBE), the mean absolute error was 0.41 eV (46% of the mean size) in rev-vdW-DF2, 0.50 (55%) in r²SCAN+rVV10, 0.35 (39%) in optB88-vdW and 0.16 (18%) in RPBE. On average rev-vdW-DF2 put the 7 from the gas 0.56 eV (77%) too low, the 5 splittings on the surface 0.29 eV (31%) too low and the 3 recombinations 0.28 eV (22%) too high. In rev-vdW-DF2, 29 differences between them of over 0.2 eV (0.87 on average) were 58% off, and 86% had the right sign. So rev-vdW-DF2 missed our pass mark (0.2 eV and 25%, with differences under 50% off and 85% right in sign). RPBE met it. Trends between faces are barely tested. No measured case had a halogen, a precursor or a large ligand, or was on Mo or a silicide. That check is of clean faces. Among spectators only two values were checked, water's binding among O on Ru and CO's barrier to burning among O on Rh (with 0.44 of a layer, against the measured 0.5), and the mean absolute error was 0.18 eV (20% of the mean size) in rev-vdW-DF2, 0.33 (37%) in r²SCAN+rVV10, 0.18 (21%) in optB88-vdW and 0.27 (30%) in RPBE. These are too few for a pass."], "members": [{"member": "none", "rev-vdW-DF2": -0.6, "r²SCAN+rVV10": -0.57, "optB88-vdW": -0.73, "RPBE": 1.53}, {"member": "CH3CH(CH2)CH3*, 3 in the cell, or 1.9 a nm² (CH3CH(CH2)CH3 is isobutyl, C4H9)", "note": "Its own record lists doubts.", "rev-vdW-DF2": -1.35, "r²SCAN+rVV10": -1.39, "optB88-vdW": -1.67, "RPBE": 1.57}, {"member": "Me-amd*, 3 in the cell, or 1.9 a nm² (Me-amd is N,N'-dimethylacetamidinate, C4H9N2)", "note": "Its own record lists doubts.", "rev-vdW-DF2": -0.61, "r²SCAN+rVV10": -0.63, "optB88-vdW": -0.94, "RPBE": 2.73}, {"member": "CH3*, 4 in the cell, or 2.5 a nm²", "note": "Its own record lists doubts.", "rev-vdW-DF2": -1.33, "r²SCAN+rVV10": -1.4, "optB88-vdW": -1.6, "RPBE": 1.34}, {"member": "C2H5*, 7 in the cell, or 4.3 a nm²", "rev-vdW-DF2": 0.57, "r²SCAN+rVV10": 0.35, "optB88-vdW": 0.32, "RPBE": 4.48}, {"member": "H*, 22 in the cell, or 13.6 a nm²", "rev-vdW-DF2": -2.56, "r²SCAN+rVV10": -2.75, "optB88-vdW": -2.75, "RPBE": 0.51}, {"member": "Al*, 24 in the cell, or 14.9 a nm²", "note": "Its own record lists doubts.", "rev-vdW-DF2": -0.7, "r²SCAN+rVV10": -0.84, "optB88-vdW": -0.99, "RPBE": 1.72}, {"member": "Ru*, 36 in the cell, or 22.3 a nm²", "note": "Its own record lists doubts.", "rev-vdW-DF2": -6.16, "r²SCAN+rVV10": -6.39, "optB88-vdW": -6.0, "RPBE": -2.59}], "agreement": {"margin": 0.05, "all methods but RPBE": {"on_each_member's_sign": {"agree": 8, "disagree": 0}, "on_each_pair's_order": {"agree": 25, "disagree": 0, "too_close_to_tell": 3}}, "all methods": {"on_each_member's_sign": {"agree": 2, "disagree": 6}, "on_each_pair's_order": {"agree": 23, "disagree": 3, "too_close_to_tell": 2}}, "r²SCAN+rVV10 against rev-vdW-DF2": {"on_each_member's_sign": {"agree": 8, "disagree": 0}, "on_each_pair's_order": {"agree": 26, "disagree": 0, "too_close_to_tell": 2}, "mean_difference": -0.11, "mean_absolute_difference_as_percent_of_the_mean_size": 6.8, "mean_absolute_difference_in_changes_between_members_as_percent_of_their_mean_size": 5.6}, "optB88-vdW against rev-vdW-DF2": {"on_each_member's_sign": {"agree": 8, "disagree": 0}, "on_each_pair's_order": {"agree": 25, "disagree": 0, "too_close_to_tell": 3}, "mean_difference": -0.202, "mean_absolute_difference_as_percent_of_the_mean_size": 14.0, "mean_absolute_difference_in_changes_between_members_as_percent_of_their_mean_size": 7.9}, "RPBE against rev-vdW-DF2": {"on_each_member's_sign": {"agree": 2, "disagree": 6}, "on_each_pair's_order": {"agree": 24, "disagree": 1, "too_close_to_tell": 3}, "mean_difference": 3.0, "mean_absolute_difference_as_percent_of_the_mean_size": 173.1, "mean_absolute_difference_in_changes_between_members_as_percent_of_their_mean_size": 34.1}}}]}